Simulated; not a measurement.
{"formula": "Ti2Rh2SbAs", "space_group": "Pm", "property": "point defect", "of": {"defect": "As vacancy", "site": ["As", "1b", 0.6196, 0.5, 0.3692]}, "method": {"name": "DD-RSH-CAM supercell at one k-point, with the atoms held where r²SCAN left them after a search in PBEsol, and corrected for its size", "program": "Our DFT code for the hybrid's energies, with VASP 6.6.1 for the search and the defect's orbitals, our DFT code for the band gap and the permittivities, and pydefect 0.10.1 for the correction", "known_error": "This sort of defect wasn't checked systematically, but donors' levels deeper than 0.1 eV were 0.4 eV from measured ones on average, and anion vacancies' 0.2 eV. Those checks against measurement, and any on this hybrid's levels in the notes, took its energies from VASP, and weren't repeated with our DFT code's, which are used here."}, "notes": ["Each charge's spin was chosen at a k-point that splits degenerate levels, and in PBEsol unless another came close there, so a higher one may be the true one."], "caution": "Some of these results are doubtful; see the notes after them.", "structure": {"cell": {"a": 10.365, "b": 4.228, "c": 10.377, "beta": 109.5}, "sites": [["Ti", "1a", 0, 0, 0], ["Ti", "1a", 0.242, 0, 0.7521], ["Ti", "1a", 0.4932, 0, 0.4865], ["Ti", "1a", 0.7484, 0, 0.2462], ["Ti", "1b", 0.1203, 0.5, 0.363], ["Ti", "1b", 0.3678, 0.5, 0.1224], ["Ti", "1b", 0.6268, 0.5, 0.8768], ["Ti", "1b", 0.8684, 0.5, 0.6208], ["Rh", "1a", 0.2417, 0, 0.9986], ["Rh", "1a", 0.4967, 0, 0.7472], ["Rh", "1a", 0.7386, 0, 0.4892], ["Rh", "1a", 0.9984, 0, 0.2416], ["Rh", "1b", 0.1186, 0.5, 0.6287], ["Rh", "1b", 0.3684, 0.5, 0.3623], ["Rh", "1b", 0.6286, 0.5, 0.1279], ["Rh", "1b", 0.8779, 0.5, 0.8781], ["Sb", "1a", 0.4963, 0, 0.9988], ["Sb", "1a", 0.7474, 0, 0.7461], ["Sb", "1a", 0.9955, 0, 0.4949], ["Sb", "1b", 0.3691, 0.5, 0.6189], ["As", "1a", 0.2455, 0, 0.2447], ["As", "1b", 0.1212, 0.5, 0.8745], ["As", "1b", 0.6196, 0.5, 0.3692], ["As", "1b", 0.8733, 0.5, 0.1222]], "relaxed_in": "r²SCAN", "starting_structure": "a calculated one from the Open Quantum Materials Database"}, "values": {"host_band_gap_eV": 1.35, "stable_charges": [1, 0, -1, -2, -3], "further_charges_may_be_stable": true, "transition_levels": [{"charges": "+1/0", "above_valence_band_eV": 0.42, "below_conduction_band_eV": 0.93}, {"charges": "0/-1", "above_valence_band_eV": 0.49, "below_conduction_band_eV": 0.87}, {"charges": "-1/-2", "above_valence_band_eV": null, "below_conduction_band_eV": null}, {"charges": "-2/-3", "above_valence_band_eV": 1.12, "below_conduction_band_eV": 0.23}]}, "ground_state": {"method": "r²SCAN", "program": "our DFT code", "energy_above_hull_meV_per_atom": 18, "magnetic_order": "none"}, "notes_on_the_results": {"notes": ["Charges from +3 to −3 were calculated, in a supercell of 72 atoms whose images lie 10.4 Å apart. There, at one mean-value k-point, away from Γ, VASP relaxed 19 defect structures with PBEsol, and then, with r²SCAN, the best at each charge that the defect held. A relaxation stops, often at its first step in the second functional, once it is predicted to gain under 4 meV more in the first or 8 meV in the second, and that gain is counted. One that runs out of steps may have up to 50 meV left. The size correction (after Kumagai and Oba) uses a static permittivity of 25 to 26 by axis. Of three sites it is on the one that is lowest at a charge of +1, by 0.09 and 0.11 eV in PBEsol. Its other charges were started only there, and on another site its levels may differ. Of the four sites that As has, only three were calculated.", "VASP then ran DD-RSH-CAM on five of the defect's structures and on the perfect cell, with the atoms held. Those are the states that were stable in r²SCAN or might become so, and the hybrid hasn't tested any other charge. The valence-band top is the perfect cell's highest level, moved by r²SCAN's step from its k-point to the true top, and the gap of 1.4 eV is DD-RSH-CAM's by our DFT code. These values leave out spin–orbit coupling, which narrows the ground state's gap by 0.04 eV. DD-RSH-CAM's share of exact exchange falls from 100% at short range to 6% at long range, which is the inverse of the crystal's electronic permittivity, and is half way between at 0.3 Å. Where a band edge is made of d levels whose shell isn't full, DD-RSH-CAM's gap can be far too wide: by 1 to 3 eV in the monoxides from MnO to NiO (Liu et al., 2020, J. Phys.: Condens. Matter 32, 015502). In our tests it is 0.7 eV too wide in TiO₂, whose shell is empty, and in LiCoO₂, whose cobalt has no moment, it is 6.5 eV where HSE06 gives 4.2. Our DFT code then ran each of VASP's DD-RSH-CAM supercells again, with its own PAW files, starting from VASP's spins, and sought no other spin. The hybrid's energies and forces, the potentials for its size corrections and the perfect cell's levels are all our DFT code's. VASP's runs give only the shapes and heights of the defect's orbitals, which decide whether a state counts, and the atoms' shares of the spin.", "As the Fermi level rises through the gap, the defect's charge seems to go from +1 to 0, then −1, then −2, then −3. (+1/0) lies 0.42 eV above the valence-band top and 0.93 eV below the conduction-band bottom. (0/−1) lies 0.49 eV above the valence-band top and 0.87 eV below the conduction-band bottom. (−2/−3) lies 1.12 eV above the valence-band top and 0.23 eV below the conduction-band bottom.", "At a charge of +1, its 4 nearest Rh (at first 2.54 to 2.58 Å away) move about 0.05 Å inwards, and its 6 nearest Ti (at first 2.96 to 3.00 Å away) move about 0.1 Å outwards. At a charge of 0, with one unpaired electron and 64% of the atoms' spin on three Ti, its 4 nearest Rh (at first 2.54 to 2.58 Å away) move by under 0.05 Å on average, and its 6 nearest Ti (at first 2.96 to 3.00 Å away) move about 0.05 Å outwards. At a charge of −1, with two unpaired electrons and 55% of the atoms' spin on three Ti, its 4 nearest Rh (at first 2.54 to 2.58 Å away) move by under 0.05 Å on average, and its 6 nearest Ti (at first 2.96 to 3.00 Å away) move by under 0.05 Å on average. At a charge of −2, with three unpaired electrons and 72% of the atoms' spin on six Ti, its 4 nearest Rh (at first 2.54 to 2.58 Å away) move about 0.05 Å outwards, and its 6 nearest Ti (at first 2.96 to 3.00 Å away) move by under 0.05 Å on average. At a charge of −3, with two unpaired electrons and 77% of the atoms' spin on six Ti, its 4 nearest Rh (at first 2.54 to 2.58 Å away) move about 0.05 Å outwards, and its 6 nearest Ti (at first 2.96 to 3.00 Å away) move about 0.05 Å inwards.", "That near the conduction-band bottom, and at so high a charge, (−2/−3) may not lie in the gap at all, given the error of the correction for the cell's size.", "The study in r²SCAN has these doubts, which the hybrid hasn't tested. A separate search, for the crystal's doping limits, found this defect lower, with a formation energy at the valence-band top of 5.05 eV at a charge of −2, 6.21 eV at −3 and 7.49 eV at −4, though perhaps on another site. So a stable charge or a level may be missing or wrong here.", "In r²SCAN another spin lay about as low at a charge of −3. The hybrid wasn't run with that spin, so such a charge may be more stable than it seems here.", "The charge 0 is stable by only 0.04 eV, which is within this method's error, so it may not be stable at all.", "At some charges this defect may have a lower structure than the one that is described here, on this site or another. So the values that this is likeliest to change aren't given, and the others are for the structures that were found.", "The remaining notes are on the crystal's structure and ground state.", "Without spin–orbit coupling, a narrow gap in r²SCAN of a compound of Sb, Te, Hg or Tl can be too wide as well as too narrow."]}, "run_times": {"this_property": ["Our DFT code, r²SCAN DFPT permittivity and Born charges with their ground state (24 atoms, 60 k-points, further k-points of its own for the field's response): 6.3 min on 16 vCPUs (Intel Xeon).", "Our DFT code, RPA@r²SCAN dielectric matrix at one q-point with its ground state (24 atoms, 2 k-points, 1,788 empty bands, 150 eV screening cutoff): 80 s on 16 vCPUs (Intel Xeon).", "Our DFT code, DD-RSH-CAM single point (24 atoms, 48 k-points): 6.1 min on 32 vCPUs (Intel Xeon).", "Our DFT code, DD-RSH-CAM's screened stand-in single point with band energies (24 atoms, 48 k-points, bands at 3 k-points): 8.3 min on 32 vCPUs (Intel Xeon).", "Our DFT code, r²SCAN single point (24 atoms, 24 k-points): 48 s on 4 vCPUs (Intel Xeon).", "Our DFT code, HSE06 single point with band energies (24 atoms, 48 k-points, bands at 3 k-points): 10 min on 32 vCPUs (Intel Xeon).", "Our DFT code, r²SCAN single point with band energies (24 atoms, 48 k-points, bands at 4 k-points): 10 s on 16 vCPUs (AMD EPYC).", "Our DFT code, r²SCAN DFPT Γ-point phonons, permittivity and Born charges with their ground state (24 atoms, 60 k-points, further k-points of its own for the field's response): 14 min on 16 vCPUs (Intel Xeon).", "pydefect, finite-size charge corrections, 30 runs: 2 to 4 s each on 4 vCPUs, summing to 75 s.", "Our DFT code, DD-RSH-CAM single point of a supercell, 6 runs (1 k-point): from 2.6 min (72 atoms) to 29 min (71 atoms, spin-polarised) on 4 vCPUs (Intel Xeon), summing to 1.8 h.", "Its runs, timed or not, include those on the perfect crystal, and the semilocal search for the defect's structures."]}}